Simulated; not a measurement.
{"formula": "HfRuPtZn", "space_group": "F-43m", "property": "Mössbauer parameters", "of": {"nucleus": "99Ru"}, "method": {"name": "r²SCAN", "program": "dft", "known_error": "In our tests its isomer shifts missed 11 measured ones by 0.06 mm/s on average, of a range of 1.9."}, "notes": ["The parameters are for atoms at rest. Velocities are for the γ ray of 89.4 keV.", "The isomer shift is against Ru metal, from the density at the nucleus by a straight line that is fitted to the measured shifts of 11 sites. Four of those are complex ions, which we calculated in salts of our own choice.", "The values leave out spin–orbit coupling."], "structure": {"cell": {"a": 6.282}, "sites": [["Hf", "4a", 0, 0, 0], ["Ru", "4c", 0.25, 0.25, 0.25], ["Pt", "4d", 0.75, 0.75, 0.75], ["Zn", "4b", 0.5, 0.5, 0.5]], "relaxed_in": "r²SCAN", "starting_structure": "a calculated one from the Open Quantum Materials Database"}, "values": {"sites": {"Ru": {"isomer_shift_mm_per_s": -0.52, "quadrupole_coupling_mm_per_s": 0}}}, "ground_state": {"method": "r²SCAN", "program": "dft", "energy_above_hull_meV_per_atom": 0, "magnetic_order": "none"}, "notes_on_the_results": {"notes": ["By Löwdin's projections, Ru's d orbitals hold 7.68 electrons. These counts move charge from anions to cations, so they compare only between sites with like neighbours, and to about 0.03 electron."]}, "run_times": {"this_property": ["r²SCAN single point with electric field gradients, 2 runs (4 atoms): 25 s (19×19×19 k-mesh) and 48 s (25×25×25 k-mesh) on 4 vCPUs (AMD EPYC).", "r²SCAN single point (4 atoms, 15×15×15 k-mesh): 15 s on 4 vCPUs (AMD EPYC).", "Together these used 5.9 vCPU-minutes."]}}